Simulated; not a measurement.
{"formula": "NiIr3", "space_group": "Imm2", "property": "Bader charges", "method": {"name": "r²SCAN, with Bader's analysis of the density", "program": "our DFT code", "known_error": "In our tests on over 100 crystals, our DFT code's and VASP's mean charges of an element differed by 0.01 e in the median, and by about 0.3 e at most, in perchlorates, where our DFT code's match a calculation with all the electrons."}, "notes": ["A Bader charge is not an oxidation state: in a salt it's usually smaller, and in an alloy it also counts how the atoms share the space.", "Our own script averages the atoms' charges, and gives any maximum of the density on a bond between two like atoms of a non-metal or metalloid to those atoms.", "Electrons between the atoms, as in an electride, count as an atom's unless the density has a maximum there.", "The values leave out spin–orbit coupling.", "The remaining notes are on the crystal's structure and ground state.", "r²SCAN can give a metal moments that are too large, or that the real one lacks, and can choose the wrong order."], "structure": {"cell": {"a": 2.709, "b": 8.592, "c": 4.656}, "sites": [["Ni", "2a", 0, 0, 0], ["Ir", "2b", 0, 0.5, -0.0002], ["Ir", "4d", 0, 0.2506, 0.6671]], "relaxed_in": "r²SCAN", "starting_structure": "a calculated one from the Alexandria database"}, "values": {"mean_charges_e": {"Ni": 0.41, "Ir": -0.14}, "mean_basin_volumes_Å3": {"Ni": 9.7, "Ir": 14.8}}, "ground_state": {"method": "r²SCAN", "program": "our DFT code", "energy_above_hull_meV_per_atom": 50, "magnetic_order": "ferromagnetic"}, "notes_on_the_results": {"notes": ["The remaining notes are on the crystal's structure and ground state.", "Another structure of this formula, one from the Materials Project in space group I4/mmm, lies 31 meV per atom below the crystal."]}, "run_times": {"this_property": ["Our DFT code, r²SCAN single point with Bader charges (4 atoms, 3,840 k-points, spin-polarised): 61 s on 16 vCPUs (Intel Xeon)."]}}